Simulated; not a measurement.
{"formula": "Ca3AsBr3", "space_group": "Pm-3m", "property": "band gap under pressure", "method": {"name": "r²SCAN+rVV10, from cells of slightly less and more volume with the shape and atoms relaxed, at 0 K", "program": "dft", "known_error": "In our tests of r²SCAN on nine mostly stiff crystals without moments, the gap's dE/d ln V was on average 1.0 eV from the measured one and its dE/dP 7 meV per GPa, though a soft crystal's error per GPa can be many times that."}, "notes": ["The remaining notes are on the crystal's structure and ground state.", "The gap in r²SCAN+rVV10 is typically 20 to 30% too narrow, by our tests."], "values": {"gap_slope_with_pressure_meV_per_GPa": -51.8, "gap_slope_with_log_volume_eV": 2.06, "least_direct_gap_slope_with_log_volume_eV": 2.06, "hydrostatic_bulk_modulus_GPa": 39.7}, "structure": {"cell": {"a": 5.889}, "sites": [["Ca", "3c", 0, 0.5, 0.5], ["As", "1b", 0.5, 0.5, 0.5], ["Br", "3d", 0.5, 0, 0]], "relaxed_in": "r²SCAN+rVV10", "starting_structure": "a calculated one from the Materials Project"}, "ground_state": {"method": "r²SCAN+rVV10", "program": "dft", "energy_above_hull_meV_per_atom": 0, "band_gap_eV": 1.95, "magnetic_order": "none"}, "notes_on_the_results": {"notes": ["With 2% less and more volume (steps of 0.02 in ln V), and the shape and atoms relaxed, the pressure changes by +0.83 and −0.76 GPa, which is a bulk modulus of 39.7 GPa.", "The r²SCAN+rVV10 gap changes by −43 meV when squeezed and by +40 meV when stretched, so dE/d ln V is 2.06 eV and dE/dP is −51.8 meV per GPa.", "The gap stays direct, so the least direct gap has nearly the same slope."]}, "run_times": {"this_property": ["r²SCAN+rVV10 relaxation in a fixed cell, 3 runs (7 atoms, 256 k-points, 1 step): 11 to 12 s each on 4 vCPUs (AMD EPYC), summing to 34 s.", "r²SCAN+rVV10 single point with band energies, 3 runs (7 atoms, 54 k-points, bands at 26 k-points): 8 to 10 s each on 4 vCPUs (AMD EPYC), summing to 26 s.", "Together these used 4.0 vCPU-minutes."]}}